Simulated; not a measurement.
{"material": "TiSi₂ on F-terminated diamond(001)", "family": "contacts to diamond", "design": {"semiconductor": "diamond", "face": "(001)", "contact": "TiSi2", "termination": "F"}, "name": "TiSi₂ on F-terminated diamond(001)", "semiconductor": "diamond", "semiconductor_face": "(001)", "contact": "TiSi2", "contact_structure": "C54", "contact_space_group": "Fddd", "spin": "none, so any magnetic order is left out", "terminating_element": "F", "segregated_element": null, "method": "Periodic cells of alternating semiconductor and contact, each with two interfaces and its own orientation of the contact, which takes the strain. The learned potential PET-MAD chose each cell's endings and arrangement. Our DFT code then relaxed all but the semiconductor's middle in r²SCAN (PAW, 480 eV). A barrier joins r²SCAN's Fermi level to the bulk's HSE06 band edges through the electrostatic potential in that middle, with spin–orbit coupling in the valence edge. It and the interface energy are means of the cell's two interfaces. The interface energy is against the bulk semiconductor and the strained contact, whose strain energy is the learned potential's, at the chemical potentials given, which are in the middle of any range that is left free, and against the pure element for any added atoms. That with no reservoir has each cell at the potentials that favour it least, of those that the two crystals allow. A relaxation has settled once its forces are under 0.12 eV/Å and the next step promises under 0.03 eV, or once they are under 0.35 eV/Å and two steps have gained under 0.03 eV.", "check_against_measurements": {"summary": "This method failed its comparison with measurements on such contacts. Against published hole barriers of 38 contacts on bare or terminated diamond, it was 0.62 eV off (root mean square), and 0.31 eV too high on average. The difference between two contacts or terminations was 0.66 eV off, which ties with the 0.67 eV of predicting none. Compounds and interface energies are unchecked. That comparison came before terminated faces were made to keep their order, and a rerun of most of those cases was no better. The calculated gap is 5.30 eV, against a measured 5.47 (as quoted by Baumann and Nemanich, Journal of Applied Physics 83, 2072, 1998). So these values are this method's, and aren't known to be a real contact's.", "properties": {}}, "notes": ["with one cell, the barrier is that of the arrangement found, and another search could give a different one", "the interface energy includes the added atoms' binding, against their own gas or crystal, so it can be negative", "every interface is clean and at 0 K; the search lets the outer 3 to 4 Å of each crystal mix, which for a reactive metal can take up most or all of the contact, as that may be only 11 Å thick", "the search is short and can miss the lowest arrangement, and the barriers have no image lowering or band bending", "the k-mesh is shifted to leave out the zone's centre, so states at a band's very edge aren't sampled; a negative barrier means that the Fermi level lies in the band, and its size is rough", "VASP supplied the band edges' small steps from the k-mesh to the true extrema, and the spin–orbit shift", "each face has one terminating atom for each of its outer atoms, and the search favoured arrangements that keep that layer on it under the contact"], "electron_barrier_eV": 0.69, "hole_barrier_eV": 4.61, "hse06_band_gap_eV": 5.3, "interface_energy_J_per_m2": -2.57, "interface_energy_with_no_reservoir_J_per_m2": -2.32, "values_are": "means over the cells", "cells_without_a_result": 0, "barrier_standard_error_eV": 0.23, "barrier_standard_error_is": "from the 0.23 eV by which such a contact's cells usually scatter", "chemical_potentials_against_the_elements_eV": {"C": 0.0, "Ti": -0.79, "Si": -0.4}, "cells": [{"contact_face": "(111)", "contact_strains_percent": [6.4, 5.8], "area_angstrom2": 50.7, "formula": "C160F16Si28Ti16", "electron_barrier_eV": 0.69, "hole_barrier_eV": 4.61, "interface_energy_J_per_m2": -2.57, "rough_electron_barriers_at_the_semiconductors_upper_and_lower_faces_from_the_field_in_its_middle_eV": [0.63, 0.75], "k_mesh": [6, 4, 1], "largest_force_eV_per_angstrom": 0.233, "relaxation_settled": true, "thickest_mixed_layer_angstrom": 0.0, "contact_atoms": 44, "contact_atoms_over_3.6_angstrom_from_the_semiconductors": 44, "structure_from_the_learned_potential": {"lattice_angstrom": [[-5.035, 0.0, 0.0], [-2.518, -10.071, 0.0], [0.108, -4.635, 35.47]], "species": ["Si", "Si", "Si", "Si", "Si", "Si", "Ti", "Ti", "Si", "Si", "Ti", "Ti", "F", "F", "F", "F", "F", "F", "F", "F", "C", "C", "C", "C", "C", "C", "C", "C", "C", "C", "C", "C", "C", "C", "C", "C", "C", "C", "C", "C", "C", "C", "C", "C", "C", "C", "C", "C", "C", "C", "C", "C", "C", "C", "C", "C", "C", "C", "C", "C", "C", "C", "C", "C", "C", "C", "C", "C", "C", "C", "C", "C", "C", "C", "C", "C", "C", "C", "C", "C", "C", "C", "C", "C", "C", "C", "C", "C", "C", "C", "C", "C", "C", "C", "C", "C", "C", "C", "C", "C", "C", "C", "C", "C", "C", "C", "C", "C", "C", "C", "C", "C", "C", "C", "C", "C", "C", "C", "C", "C", "C", "C", "C", "C", "C", "C", "C", "C", "C", "C", "C", "C", "C", "C", "C", "C", "C", "C", "C", "C", "C", "C", "C", "C", "C", "C", "C", "C", "C", "C", "C", "C", "C", "C", "C", "C", "C", "C", "C", "C", "C", "C", "C", "C", "C", "C", "C", "C", "C", "C", "C", "C", "C", "C", "C", "C", "C", "C", "C", "C", "F", "F", "F", "F", "F", "F", "F", "F", "Ti", "Ti", "Si", "Si", "Ti", "Ti", "Si", "Si", "Si", "Si", "Si", "Si", "Si", "Si", "Ti", "Ti", "Ti", "Ti", "Si", "Si", "Si", "Si", "Si", "Si", "Si", "Si", "Ti", "Ti", "Ti", "Ti", "Si", "Si"], "cartesian_positions_angstrom": [[-3.851, -6.262, -13.886], [-2.568, -1.227, -13.862], [-3.754, -3.79, -13.72], [-5.003, -8.833, -13.679], [-1.448, -5.48, -12.456], [-0.173, -0.441, -12.439], [-2.56, -7.945, -12.422], [-1.277, -2.924, -12.415], [-3.779, -2.265, -11.85], [-5.061, -7.297, -11.833], [-3.898, -4.917, -11.509], [-5.126, -9.942, -11.419], [-6.287, -10.03, -9.253], [-3.767, -4.994, -9.255], [-3.786, -10.036, -9.259], [-6.282, -5.034, -9.221], [-1.262, -2.486, -9.201], [-6.304, -7.493, -9.177], [-3.757, -7.515, -9.184], [-3.771, -2.454, -9.172], [-6.292, -9.6, -7.922], [-1.255, -4.581, -7.927], [-3.782, -9.612, -7.93], [-1.256, -2.966, -7.914], [-3.773, -4.562, -7.912], [-6.294, -7.991, -7.904], [-3.775, -7.999, -7.904], [-3.774, -2.954, -7.901], [-2.519, -9.997, -7.149], [-5.036, -9.993, -7.143], [-2.515, -4.962, -7.142], [-5.032, -4.96, -7.141], [-2.517, -7.631, -7.12], [-5.034, -2.598, -7.12], [-5.034, -7.631, -7.118], [-2.514, -2.594, -7.123], [-5.04, -1.262, -6.316], [-5.037, -6.294, -6.315], [-2.516, -1.258, -6.316], [-2.517, -6.295, -6.313], [-2.518, -8.813, -6.146], [-5.035, -8.814, -6.142], [-5.034, -3.78, -6.143], [-2.517, -3.779, -6.148], [-1.26, -1.26, -5.385], [-3.777, -1.254, -5.389], [-6.294, -6.288, -5.385], [-3.777, -6.293, -5.389], [-3.776, -8.817, -5.289], [-6.296, -8.814, -5.293], [-1.261, -3.785, -5.294], [-3.775, -3.78, -5.29], [-1.259, -0.013, -4.448], [-6.294, -7.542, -4.451], [-1.258, -2.516, -4.45], [-3.777, -0.007, -4.448], [-3.776, -7.543, -4.45], [-3.777, -5.048, -4.447], [-3.777, -2.509, -4.451], [-6.294, -5.044, -4.444], [-5.036, -10.071, -3.561], [-5.036, -7.553, -3.561], [-5.036, -5.036, -3.561], [-2.518, -10.071, -3.561], [-2.518, -7.553, -3.561], [-2.518, -5.036, -3.561], [-2.518, -2.518, -3.561], [-5.036, -2.518, -3.561], [-5.036, -8.812, -2.67], [-5.036, -6.294, -2.67], [-5.036, -3.777, -2.67], [-2.518, -8.812, -2.67], [-2.518, -6.294, -2.67], [-2.518, -3.777, -2.67], [-2.518, -1.259, -2.67], [-5.036, -1.259, -2.67], [-1.259, -1.259, -1.78], [-3.777, -8.812, -1.78], [-3.777, -6.294, -1.78], [-3.777, -1.259, -1.78], [-6.294, -8.812, -1.78], [-6.294, -6.294, -1.78], [-1.259, -3.777, -1.78], [-3.777, -3.777, -1.78], [-3.777, -10.071, -0.89], [-3.777, -7.553, -0.89], [-3.777, -5.036, -0.89], [-3.777, 0.0, -0.89], [-6.294, -7.553, -0.89], [-6.294, -5.036, -0.89], [-1.259, -2.518, -0.89], [-3.777, -2.518, -0.89], [-5.036, -2.518, 0.0], [-2.518, -10.071, 0.0], [-2.518, -7.553, 0.0], [-2.518, -2.518, 0.0], [-5.036, -10.071, 0.0], [-5.036, -7.553, 0.0], [-5.036, -5.036, 0.0], [-2.518, -5.036, 0.0], [-5.036, -1.259, 0.89], [-2.518, -8.812, 0.89], [-2.518, -6.294, 0.89], [-2.518, -1.259, 0.89], [-5.036, -8.812, 0.89], [-5.036, -6.294, 0.89], [-5.036, -3.777, 0.89], [-2.518, -3.777, 0.89], [-3.777, -3.777, 1.78], [-3.777, -1.259, 1.78], [-6.294, -8.812, 1.78], [-1.259, -3.777, 1.78], [-1.259, -1.259, 1.78], [-3.777, -8.812, 1.78], [-3.777, -6.294, 1.78], [-6.294, -6.294, 1.78], [-3.777, -2.518, 2.67], [-6.294, -10.071, 2.67], [-6.294, -7.553, 2.67], [-1.259, -2.518, 2.67], [-3.777, -10.071, 2.67], [-3.777, -7.553, 2.67], [-3.777, -5.036, 2.67], [-1.259, -5.036, 2.67], [-2.518, -5.036, 3.561], [-2.518, -2.518, 3.561], [-5.036, -10.071, 3.561], [-5.036, -5.036, 3.561], [-5.036, -2.518, 3.561], [-2.518, -10.071, 3.561], [-2.518, -7.553, 3.561], [-5.036, -7.553, 3.561], [-2.518, -3.79, 4.445], [-5.035, -3.791, 4.45], [-5.035, -1.246, 4.451], [-5.039, -8.824, 4.45], [-2.522, -6.283, 4.446], [-2.521, -8.824, 4.448], [-2.524, -1.245, 4.448], [-5.038, -6.282, 4.453], [-3.777, -1.245, 5.341], [-3.777, -6.278, 5.341], [-1.261, -3.791, 5.334], [-3.778, -8.823, 5.339], [-3.775, -3.792, 5.332], [-6.299, -8.825, 5.341], [-6.301, -6.279, 5.338], [-1.264, -1.246, 5.334], [-3.774, -2.524, 6.175], [-1.263, -2.519, 6.174], [-6.297, -7.552, 6.183], [-3.778, -7.554, 6.179], [-3.781, -5.028, 6.28], [-6.291, -10.067, 6.285], [-1.259, -5.034, 6.277], [-3.781, -10.068, 6.279], [-5.037, -2.518, 7.029], [-5.034, -7.551, 7.038], [-2.518, -2.518, 7.034], [-2.523, -7.551, 7.037], [-0.002, 0.002, 7.208], [-2.518, -5.034, 7.201], [-5.04, -5.033, 7.208], [-2.516, -0.002, 7.212], [-5.034, -1.337, 8.01], [-2.518, -1.337, 8.012], [-5.033, -6.371, 8.014], [-2.516, -6.367, 8.016], [-5.033, -3.696, 8.029], [-2.513, -8.73, 8.037], [-2.511, -3.7, 8.031], [-5.038, -8.736, 8.038], [-1.259, -1.703, 8.794], [-6.292, -6.732, 8.794], [-3.775, -1.706, 8.8], [-3.773, -3.315, 8.812], [-6.294, -8.335, 8.822], [-3.774, -6.739, 8.809], [-3.774, -8.351, 8.817], [-1.253, -3.299, 8.804], [-6.292, -6.23, 10.066], [-1.267, -1.221, 10.073], [-3.768, -1.216, 10.076], [-3.77, -3.763, 10.108], [-3.759, -6.28, 10.101], [-3.76, -8.803, 10.14], [-6.288, -8.765, 10.154], [-1.264, -3.763, 10.136], [-2.457, -8.479, 12.275], [-1.172, -3.407, 12.369], [-5.033, -1.025, 12.708], [-6.316, -6.065, 12.743], [-3.788, -5.402, 13.297], [-2.505, -0.386, 13.296], [-4.892, -7.893, 13.301], [-3.621, -2.849, 13.325], [-2.589, -9.558, 14.551], [-1.314, -4.518, 14.588], [-2.507, -7.096, 14.738], [-1.221, -2.052, 14.764], [-4.955, -9.09, 15.59], [-3.693, -4.054, 15.615], [-4.961, -6.419, 15.792], [-3.701, -1.377, 15.791], [-1.255, -3.45, 16.904], [-2.513, -8.48, 16.879], [-1.334, -0.748, 17.146], [-2.584, -5.786, 17.148], [-5.102, -7.774, 18.043], [-3.843, -2.742, 18.053], [-3.635, -0.139, 18.291], [-4.893, -5.179, 18.298], [-2.372, -7.172, 19.197], [-1.107, -2.137, 19.199], [-2.446, -4.472, 19.461], [-3.705, -9.502, 19.436], [-3.778, -1.506, 20.547], [-5.034, -6.534, 20.543], [-6.301, -8.901, 20.733], [-5.042, -3.866, 20.754]]}, "structure_relaxed_in_r2scan": {"lattice_angstrom": [[-5.035, 0.0, 0.0], [-2.518, -10.071, 0.0], [0.132, -4.682, 37.523]], "species": ["Si", "Si", "Si", "Si", "Si", "Si", "Ti", "Ti", "Si", "Si", "Ti", "Ti", "F", "F", "F", "F", "F", "F", "F", "F", "C", "C", "C", "C", "C", "C", "C", "C", "C", "C", "C", "C", "C", "C", "C", "C", "C", "C", "C", "C", "C", "C", "C", "C", "C", "C", "C", "C", "C", "C", "C", "C", "C", "C", "C", "C", "C", "C", "C", "C", "C", "C", "C", "C", "C", "C", "C", "C", "C", "C", "C", "C", "C", "C", "C", "C", "C", "C", "C", "C", "C", "C", "C", "C", "C", "C", "C", "C", "C", "C", "C", "C", "C", "C", "C", "C", "C", "C", "C", "C", "C", "C", "C", "C", "C", "C", "C", "C", "C", "C", "C", "C", "C", "C", "C", "C", "C", "C", "C", "C", "C", "C", "C", "C", "C", "C", "C", "C", "C", "C", "C", "C", "C", "C", "C", "C", "C", "C", "C", "C", "C", "C", "C", "C", "C", "C", "C", "C", "C", "C", "C", "C", "C", "C", "C", "C", "C", "C", "C", "C", "C", "C", "C", "C", "C", "C", "C", "C", "C", "C", "C", "C", "C", "C", "C", "C", "C", "C", "C", "C", "F", "F", "F", "F", "F", "F", "F", "F", "Ti", "Ti", "Si", "Si", "Ti", "Ti", "Si", "Si", "Si", "Si", "Si", "Si", "Si", "Si", "Ti", "Ti", "Ti", "Ti", "Si", "Si", "Si", "Si", "Si", "Si", "Si", "Si", "Ti", "Ti", "Ti", "Ti", "Si", "Si"], "cartesian_positions_angstrom": [[-3.942, -6.176, -14.995], [-2.664, -1.134, -14.989], [-3.758, -3.498, -14.83], [-5.025, -8.518, -14.821], [-1.342, -5.422, -13.511], [-0.099, -0.376, -13.507], [-2.53, -7.826, -13.542], [-1.261, -2.799, -13.551], [-3.731, -2.218, -12.628], [-4.989, -7.263, -12.58], [-3.872, -4.817, -12.698], [-5.135, -9.839, -12.686], [-6.295, -10.069, -9.211], [-3.773, -5.039, -9.214], [-3.775, -10.072, -9.21], [-6.292, -5.042, -9.216], [-1.259, -2.516, -9.206], [-6.295, -7.549, -9.205], [-3.778, -7.542, -9.208], [-3.774, -2.506, -9.202], [-6.294, -9.619, -7.941], [-1.258, -4.587, -7.95], [-3.777, -9.62, -7.941], [-1.258, -2.966, -7.941], [-3.776, -4.584, -7.941], [-6.294, -7.998, -7.938], [-3.777, -7.997, -7.942], [-3.776, -2.965, -7.938], [-2.517, -9.991, -7.132], [-5.036, -9.993, -7.133], [-2.516, -4.958, -7.139], [-5.035, -4.957, -7.139], [-2.519, -7.629, -7.132], [-5.036, -2.594, -7.132], [-5.034, -7.63, -7.13], [-2.516, -2.595, -7.132], [-5.035, -1.258, -6.318], [-5.035, -6.292, -6.32], [-2.518, -1.259, -6.318], [-2.518, -6.292, -6.32], [-2.518, -8.809, -6.148], [-5.036, -8.812, -6.15], [-5.036, -3.777, -6.152], [-2.518, -3.778, -6.15], [-1.259, -1.256, -5.391], [-3.776, -1.257, -5.39], [-6.294, -6.295, -5.392], [-3.776, -6.296, -5.392], [-3.778, -8.812, -5.295], [-6.294, -8.811, -5.294], [-1.259, -3.778, -5.296], [-3.778, -3.777, -5.295], [-1.259, -0.007, -4.45], [-6.295, -7.544, -4.451], [-1.259, -2.51, -4.453], [-3.776, -0.008, -4.451], [-3.776, -7.546, -4.451], [-3.777, -5.045, -4.453], [-3.777, -2.509, -4.452], [-6.294, -5.044, -4.452], [-5.036, -10.071, -3.561], [-5.036, -7.553, -3.561], [-5.036, -5.036, -3.561], [-2.518, -10.071, -3.561], [-2.518, -7.553, -3.561], [-2.518, -5.036, -3.561], [-2.518, -2.518, -3.561], [-5.036, -2.518, -3.561], [-5.036, -8.812, -2.67], [-5.036, -6.294, -2.67], [-5.036, -3.777, -2.67], [-2.518, -8.812, -2.67], [-2.518, -6.294, -2.67], [-2.518, -3.777, -2.67], [-2.518, -1.259, -2.67], [-5.036, -1.259, -2.67], [-1.259, -1.259, -1.78], [-3.777, -8.812, -1.78], [-3.777, -6.294, -1.78], [-3.777, -1.259, -1.78], [-6.294, -8.812, -1.78], [-6.294, -6.294, -1.78], [-1.259, -3.777, -1.78], [-3.777, -3.777, -1.78], [-3.777, -10.071, -0.89], [-3.777, -7.553, -0.89], [-3.777, -5.036, -0.89], [-3.777, 0.0, -0.89], [-6.294, -7.553, -0.89], [-6.294, -5.036, -0.89], [-1.259, -2.518, -0.89], [-3.777, -2.518, -0.89], [-5.036, -2.518, 0.0], [-2.518, -10.071, 0.0], [-2.518, -7.553, 0.0], [-2.518, -2.518, 0.0], [-5.036, -10.071, 0.0], [-5.036, -7.553, 0.0], [-5.036, -5.036, 0.0], [-2.518, -5.036, 0.0], [-5.036, -1.259, 0.89], [-2.518, -8.812, 0.89], [-2.518, -6.294, 0.89], [-2.518, -1.259, 0.89], [-5.036, -8.812, 0.89], [-5.036, -6.294, 0.89], [-5.036, -3.777, 0.89], [-2.518, -3.777, 0.89], [-3.777, -3.777, 1.78], [-3.777, -1.259, 1.78], [-6.294, -8.812, 1.78], [-1.259, -3.777, 1.78], [-1.259, -1.259, 1.78], [-3.777, -8.812, 1.78], [-3.777, -6.294, 1.78], [-6.294, -6.294, 1.78], [-3.777, -2.518, 2.67], [-6.294, -10.071, 2.67], [-6.294, -7.553, 2.67], [-1.259, -2.518, 2.67], [-3.777, -10.071, 2.67], [-3.777, -7.553, 2.67], [-3.777, -5.036, 2.67], [-1.259, -5.036, 2.67], [-2.518, -5.036, 3.561], [-2.518, -2.518, 3.561], [-5.036, -10.071, 3.561], [-5.036, -5.036, 3.561], [-5.036, -2.518, 3.561], [-2.518, -10.071, 3.561], [-2.518, -7.553, 3.561], [-5.036, -7.553, 3.561], [-2.517, -3.789, 4.451], [-5.035, -3.789, 4.45], [-5.036, -1.246, 4.45], [-5.036, -8.825, 4.45], [-2.518, -6.281, 4.451], [-2.518, -8.825, 4.45], [-2.518, -1.246, 4.45], [-5.036, -6.281, 4.45], [-3.777, -1.246, 5.34], [-3.777, -6.284, 5.339], [-1.259, -3.788, 5.34], [-3.777, -8.825, 5.34], [-3.776, -3.79, 5.34], [-6.294, -8.824, 5.34], [-6.294, -6.282, 5.339], [-1.259, -1.246, 5.339], [-3.777, -2.519, 6.179], [-1.26, -2.518, 6.18], [-6.295, -7.554, 6.179], [-3.777, -7.554, 6.179], [-3.774, -5.037, 6.282], [-6.296, -10.069, 6.282], [-1.261, -5.034, 6.282], [-3.777, -10.071, 6.284], [-5.036, -2.518, 7.035], [-5.036, -7.554, 7.035], [-2.519, -2.516, 7.034], [-2.518, -7.554, 7.033], [-0.001, -0.002, 7.21], [-2.518, -5.032, 7.212], [-5.036, -5.035, 7.207], [-2.52, 0.002, 7.21], [-5.034, -1.337, 8.02], [-2.518, -1.334, 8.018], [-5.032, -6.371, 8.016], [-2.517, -6.371, 8.014], [-5.034, -3.699, 8.024], [-2.516, -8.735, 8.021], [-2.517, -3.696, 8.026], [-5.034, -8.734, 8.025], [-1.26, -1.702, 8.824], [-6.293, -6.74, 8.817], [-3.775, -1.701, 8.827], [-3.778, -3.323, 8.831], [-6.294, -8.359, 8.827], [-3.775, -6.741, 8.823], [-3.774, -8.361, 8.829], [-1.257, -3.321, 8.828], [-6.294, -6.277, 10.082], [-1.258, -1.246, 10.092], [-3.778, -1.247, 10.093], [-3.778, -3.768, 10.102], [-3.773, -6.287, 10.091], [-3.781, -8.807, 10.103], [-6.29, -8.804, 10.101], [-1.258, -3.762, 10.11], [-2.413, -8.515, 13.232], [-1.158, -3.47, 13.224], [-5.068, -1.041, 13.252], [-6.327, -6.082, 13.294], [-3.786, -5.459, 14.127], [-2.523, -0.429, 14.12], [-4.899, -7.907, 14.053], [-3.65, -2.864, 14.051], [-2.548, -9.752, 15.398], [-1.29, -4.691, 15.4], [-2.433, -7.123, 15.561], [-1.156, -2.074, 15.562], [-4.92, -9.136, 16.404], [-3.656, -4.102, 16.407], [-4.903, -6.48, 16.678], [-3.642, -1.448, 16.684], [-1.271, -3.43, 17.747], [-2.527, -8.464, 17.747], [-1.31, -0.738, 18.011], [-2.572, -5.772, 18.01], [-5.07, -7.774, 18.932], [-3.815, -2.741, 18.936], [-3.624, -0.111, 19.144], [-4.889, -5.147, 19.147], [-2.358, -7.145, 20.074], [-1.105, -2.111, 20.077], [-2.393, -4.459, 20.335], [-3.645, -9.492, 20.329], [-3.798, -1.402, 21.386], [-5.056, -6.438, 21.392], [-6.306, -8.82, 21.671], [-5.045, -3.786, 21.678]]}}], "notes_on_the_results": {"notes": ["the search could add or remove atoms at the chemical potentials given, as if from a reservoir, and the interface energy includes what that gained; had the two crystals been their only source, with pure elements left over, the same cells would give −2.32 J/m², or less if those elements reacted in turn"]}, "run_times": ["structure search with the learned potential PET-MAD (220 atoms): 1,860 s on 16 vCPUs (AMD EPYC).", "r²SCAN relaxation in our DFT code (220 atoms): 708 s on 16 vCPUs (AMD EPYC).", "r²SCAN single point in our DFT code (220 atoms): 984 s on 16 vCPUs (AMD EPYC)."]}